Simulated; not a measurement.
{"formula": "Ca3Rh2Ga4", "space_group": "C2/m", "property": "relaxed structure and formation energy", "method": {"name": "r²SCAN", "program": "dft", "known_error": "On alloys and other crystals with few anions or none in our tests, it missed measured formation enthalpies by 0.05 eV per atom and volumes by 1.5% on average. Its competing phases and elements may have used any of our builds. Put on one zero, their energies agreed within 0.13 meV per atom in nine of ten, but about one magnetic run in fifty ended in another state."}, "notes": ["A learned potential took the relaxation's first steps, and DFT finished it. No distortion of lower symmetry was looked for, except any that an order of spins or orbitals brings, so the crystal may be unstable against one.", "The hull is built from a list of measured and predicted phases of these elements, in the same method. Most of those were relaxed by a learned potential and then loosely by DFT, which in a few left the potential's cell as it was.", "In our tests the cohesive energies of 22 transition metals missed by 0.4 eV per atom on average, and a compound carries its elements' errors in proportion.", "The states at the Fermi level are averaged over about 0.1 eV.", "A label such as Ca1 counts that element's sites, in the structure's order.", "The formation energy is relative to fcc Ca, fcc Rh and α-Ga.", "Our list of phases has no other structure of this formula, so none was compared."], "structure": {"cell": {"a": 10.732, "b": 4.358, "c": 8.336, "beta": 103.97}, "sites": [["Ca", "2a", 0, 0, 0], ["Ca", "4i", 0.3833, 0, 0.3055], ["Rh", "4i", 0.3084, 0, 0.6395], ["Ga", "4i", 0.1065, 0, 0.4127], ["Ga", "4i", 0.2762, 0, 0.9237]], "relaxed_in": "r²SCAN", "before_relaxation": {"source": "a calculated one from the Alexandria database", "space_group": "C2/m", "cell": {"a": 10.761, "b": 4.407, "c": 8.428, "beta": 105.18}, "sites": [["Ca", "2a", 0, 0, 0], ["Ca", "4i", 0.38, 0, 0.3056], ["Rh", "4i", 0.3108, 0, 0.6414], ["Ga", "4i", 0.1035, 0, 0.4118], ["Ga", "4i", 0.277, 0, 0.924]]}}, "values": {"formation_energy_eV_per_atom": -0.661, "energy_above_hull_meV_per_atom": 48, "cohesive_energy_eV_per_atom": 3.83, "band_gap_eV": 0.0, "states_at_fermi_level_per_eV_per_atom": 0.48, "unenhanced_sommerfeld_coefficient_mJ_per_K2_per_mol_of_atoms": 1.14, "density_g_per_cm3": 5.31, "volume_Å3_per_atom": 21.02, "magnetic_order": "none", "dimensions_of_bonding": 3, "is_polar": false, "nearest_neighbours_Å": {"Rh–Ga": 2.44, "Ca–Rh": 3.08, "Ca–Ga": 3.11}, "neighbours": {"Ca1": "8 Ga (2 at 3.18, 4 at 3.19 and 2 at 3.35 Å) and 4 Ca at 3.79 Å", "Ca2": "4 Rh (1 at 3.08, 2 at 3.11 and 1 at 3.23 Å), 8 Ga at 3.11 to 3.30 Å and 3 Ca (1 at 3.59 and 2 at 3.79 Å)", "Rh": "4 Ga (2 at 2.44, 1 at 2.48 and 1 at 2.51 Å), 4 Ca (1 at 3.08, 2 at 3.11 and 1 at 3.23 Å) and 2 Rh at 3.21 Å", "Ga1": "3 Rh (2 at 2.44 and 1 at 2.51 Å), 1 Ga at 2.99 Å and 6 Ca at 3.19 to 3.35 Å", "Ga2": "1 Rh at 2.48 Å, 2 Ga at 2.65 Å and 6 Ca at 3.11 to 3.19 Å"}, "lowest_mixture_of_other_formulas": [{"formula": "Ca2RhGa3", "space_group": "P6_3/mmc", "share_of_atoms": 0.667, "formation_energy_eV_per_atom": -0.681, "structure_is_from": "Alexandria"}, {"formula": "CaRhGa", "space_group": "P4/nmm", "share_of_atoms": 0.333, "formation_energy_eV_per_atom": -0.764, "structure_is_from": "Alexandria"}], "energy_above_that_mixture_meV_per_atom": 48}, "notes_on_the_results": {"notes": ["No lower state came from starting with parallel or opposed spins."]}, "run_times": {"relaxation_and_ground_state": ["The learned potential PET-MAD, first guess at the structure, which DFT may not use (9 atoms): 15 s on 4 vCPUs (AMD EPYC).", "r²SCAN single point, 5 runs (9 atoms): from 12 s (192 k-points, light settings) to 16 s (240 k-points, light settings) on 4 vCPUs (AMD EPYC), summing to 74 s.", "r²SCAN single point, 8 runs: from 7 s (9 atoms, 192 k-points, spin-polarised, light settings) to 22 s (18 atoms, 120 k-points, spin-polarised, light settings) on 16 vCPUs (AMD EPYC), summing to 1.9 min.", "r²SCAN relaxation (9 atoms, 200 k-points, 5 steps): 13 s on 16 vCPUs (AMD EPYC).", "r²SCAN single point with band energies (9 atoms, 240 k-points, bands at 353 k-points): 21 s on 16 vCPUs (Intel Xeon).", "Together these used 45 vCPU-minutes."]}}